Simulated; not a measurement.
{"formula": "C24H32N4O6", "space_group": "P-1", "property": "effective masses", "method": {"name": "r²SCAN+rVV10 without spin–orbit coupling or phonons, as the bare bands' conductivity masses, averaged over each edge's carriers at 300 K", "program": "The DFT code and BoltzTraP2 26.3.1"}, "notes": ["A carrier's mass is the harmonic mean over directions.", "The distance to the next band is the least at one k-point, among the states within 0.1 eV of the edge.", "A density-of-states mass gives the effective density of states at 300 K, and can lie under the conductivity mass where a band isn't parabolic.", "Values are capped at 50 mₑ. A heavier mass is only rough, and the interpolation's noise can make it far too light.", "Coordinates of k are in the reciprocal axes of the conventional cell.", "The remaining notes are on the crystal's structure and ground state.", "In a crystal of molecules, the gap in r²SCAN+rVV10 was typically 35 to 45% narrower than by G₀W₀ in our tests."], "caution": "Some of these results are doubtful; see the notes after them.", "values": {"electron_mass_mₑ": 3.9, "electron_masses_by_direction_mₑ": {"at 18° from [110]": 2.4, "at 18° from [1−10]": 2.8, "normal to the ab plane": "over 50"}, "electron_density_of_states_mass_mₑ": 3.2, "effective_density_of_conduction_states_at_300_K_per_cm3": 1.4e+20, "conduction_bottom_at": "zone-boundary point k = (0.5, 0, −0.5)", "distance_to_the_next_conduction_band_eV": 0.05, "hole_mass_mₑ": "over 50", "hole_masses_by_direction_mₑ": {"at 9° from [110]": 22, "at 9° from [1−10]": "over 50", "normal to the ab plane": "over 50"}, "hole_density_of_states_mass_mₑ": 17, "effective_density_of_valence_states_at_300_K_per_cm3": 1.8e+21, "valence_top_at": "near k = (0.13, 0.02, 0.31)", "distance_to_the_next_valence_band_eV": 0.02}, "structure": {"cell": {"a": 5.093, "b": 5.142, "c": 20.908, "alpha": 97.24, "beta": 94.67, "gamma": 90.56}, "sites": [["C", "2i", 0.0094, 0.1205, 0.2841], ["C", "2i", 0.036, 0.4227, 0.5281], ["C", "2i", 0.0423, 0.7242, 0.7651], ["C", "2i", 0.2025, 0.7252, 0.455], ["C", "2i", 0.2191, 0.1023, 0.0778], ["C", "2i", 0.2411, 0.1665, 0.3243], ["C", "2i", 0.2588, 0.9339, 0.1314], ["C", "2i", 0.3242, 0.0045, 0.3767], ["C", "2i", 0.3425, 0.5149, 0.264], ["C", "2i", 0.3879, 0.4129, 0.0073], ["C", "2i", 0.4109, 0.3675, 0.3135], ["C", "2i", 0.4498, 0.2761, 0.0673], ["H", "2i", 0.0589, 0.076, 0.607], ["H", "2i", 0.0458, 0.2215, 0.0874], ["H", "2i", 0.0844, 0.6553, 0.1675], ["H", "2i", 0.1283, 0.0363, 0.711], ["H", "2i", 0.1157, 0.5569, 0.5703], ["H", "2i", 0.1603, -0.0298, 0.0336], ["H", "2i", 0.1921, 0.2848, 0.5158], ["H", "2i", 0.2178, 0.7621, 0.7982], ["H", "2i", 0.2113, 0.5301, 0.014], ["H", "2i", 0.2919, 0.8482, 0.4981], ["H", "2i", 0.3353, 0.2668, 0.9652], ["H", "2i", 0.3536, 0.588, 0.4387], ["H", "2i", 0.3747, 0.8432, 0.9382], ["H", "2i", 0.4063, 0.5932, 0.6565], ["H", "2i", 0.4672, 0.6737, 0.2532], ["H", "2i", 0.5037, 0.5783, 0.8902], ["O", "2i", 0.06, 0.7648, 0.13], ["O", "2i", 0.4387, 0.0178, 0.6064], ["O", "2i", 0.4479, 0.9507, 0.1716], ["N", "2i", 0.1203, 0.4702, 0.2255], ["N", "2i", 0.1343, 0.8864, 0.4039]], "relaxed_in": "r²SCAN+rVV10", "starting_structure": "a measured one from the Crystallography Open Database"}, "ground_state": {"method": "r²SCAN+rVV10", "program": "dft", "energy_above_hull_meV_per_atom": 136, "magnetic_order": "none"}, "notes_on_the_results": {"notes": ["Electrons, whose edge lies at the zone-boundary point k = (0.5, 0, −0.5): 2.39 mₑ at 18° from [110], 2.82 at 18° from [1−10] and 24000 normal to the ab plane, with a harmonic mean of 3.88. Their density-of-states mass, with all bands and valleys, is 3.17 mₑ. At the edge's own wavevector, the next band lies 0.05 eV higher. Among the states within 0.1 eV of the edge, that vertical distance is no smaller.", "Holes, whose edge lies at a point near k = (0.13, 0.02, 0.31): 22.1 mₑ at 9° from [110], 130 at 9° from [1−10] and 5800 normal to the ab plane, with a harmonic mean of 56. Their density-of-states mass, with all bands and valleys, is 17.0 mₑ. At the edge's own wavevector, the next band lies 0.07 eV lower. Among the states within 0.1 eV of the edge, that vertical distance falls to about 0.02 eV.", "HSE06 puts the valence top at zone-boundary point k = (0.5, 0.5, −0.5), so the holes' masses may differ from these."], "on_the_method": {"known_error": "We have no test on crystals of molecules or on bands as narrow as its electrons' and holes', whose masses depend strongly on the functional, and whose real carriers often hop as small polarons."}}, "run_times": {"this_property": ["r²SCAN+rVV10 single point with band energies, 5 runs (66 atoms, 25 k-points): from 10 s (bands at 1 k-point) to 76 s (bands at 320 k-points) on 16 vCPUs (Intel Xeon), summing to 3.8 min.", "BoltzTraP2, band interpolation and Boltzmann transport (66 atoms, 5 bands, 254 irreducible k-points): 4 s on 4 vCPUs (AMD EPYC).", "Together these used 60 vCPU-minutes."]}}